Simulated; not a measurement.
{"material": "amorphous Zn₆₀Ga₁₅Sn₁₄In₁₁ oxide", "family": "amorphous oxide semiconductors", "design": {"base": "Zn", "second": "Sn", "second_percent": 14, "third": "Ga", "third_percent": 15, "fourth": "In", "fourth_percent": 11}, "nominal_atomic_percent": {"Ga": 6.61, "In": 4.85, "O": 55.95, "Sn": 6.17, "Zn": 26.43}, "method": "One cell of this glass, which learned potentials quenched from the melt and DFT then relaxed. One cell's values scatter about the glass's. Springs kept the hot anions from pairing. So fast a quench leaves more disorder than a real glass has, and the composition may really crystallise or unmix. VASP then calculated the cells in r²SCAN+rVV10 at one k-point, without spin. A cell counts as relaxed if no force is over 0.15 eV/Å. A learned potential proposes how the ions follow a strain or a field, and directions in which it slides are pinned. That can leave one cell's modulus a fifth too high. The moduli are Voigt's averages, an upper bound. Neighbours are counted within 1.32 times the cation's usual distance to its three nearest anions, and their means are over the cations. The mean bond length averages each kind of bond's median. The formation energy is from the elements' crystals and molecules, whose runs had their own cutoff and k-meshes, with no correction. The electrons' responses are plain r²SCAN's. ε∞ is from our DFT code, by perturbation theory on a 3×3×3 mesh, with the cells as VASP had relaxed them. The ions' part of κ is VASP's, with Born charges from a finite field at one k-point. The spectrum is VASP's, of independent electrons on a 3×3×3 mesh, with the empty bands raised by HSE06's shift. Tauc's line is fitted where α is 30,000 to 200,000 per cm, and no gap is given where it ends well below the cells' lowest transitions. The index is at 633 nm, from our DFT code's ε∞, with that spectrum's dispersion.", "check_against_measurements": {"summary": "Against measurements on dense films and bulk glasses of oxides and oxynitrides, this method's mean error, and its root-mean-square error in a change, were: density 1% low and 5% (45 cases); Young's modulus 18% low and 21% (29 cases); index 1% high and 3% (34 cases); dielectric constant κ 3% low and 37% (76 cases); Tauc gap 13% low and 23% (31 cases, and 1 with no value). Over amorphous materials of all sorts, they were 1% high and 2% for 50 bond lengths, and 1% high and 13% for 53 coordination numbers. No formation energy or thermal conductivity was compared. Those cases had ε∞ from VASP's finite field at one k-point, so the index and κ with our DFT code's ε∞ haven't been compared with measurements.", "properties": {"density": {"bar": "met", "least_change_taken_as_resolved": "12%"}, "Young's modulus": {"bar": "missed, with an error in a change of 21% (23% among films), against a bar of 11% and 64% for predicting no change", "least_change_taken_as_resolved": "26%"}, "refractive index": {"bar": "missed, with an error in a change of 4.1% among films, against a bar of 3.5% and 19% for predicting no change", "least_change_taken_as_resolved": "7%"}, "dielectric constant κ": {"bar": "missed, with an error in a change of 37% (45% among films), against a bar of 15% and 90% for predicting no change", "least_change_taken_as_resolved": "57%"}, "mean bond length": {"bar": "missed, with an error in a change of 2.7% among films, against a bar of 2% and 22% for predicting no change", "least_change_taken_as_resolved": "4%"}, "mean coordination number": {"bar": "missed, with an error in a change of 13% (15% among films), against a bar of 10% and 69% for predicting no change", "least_change_taken_as_resolved": "17%"}}}, "atoms_in_the_cell": {"Ga": 6, "In": 4, "O": 55, "Sn": 7, "Zn": 26}, "density_g_per_cm3": 6.037, "youngs_modulus_gpa": 117.327, "mean_coordination": 4.837, "mean_bond_length_angstrom": 2.026, "formation_energy_ev_per_atom": -1.717, "static_dielectric_constant": 13.848, "refractive_index": 2.122, "bulk_modulus_gpa": 114.449, "shear_modulus_gpa": 44.136, "electronic_dielectric_constant": 4.249, "hse06_gap_between_levels_at_gamma_ev": 2.157, "failures": [], "structure_from_the_learned_potential": {"cubic_cell_side_angstrom": 10.603, "positions_angstrom": {"Ga": [[5.667, 9.466, 5.159], [4.03, 10.092, 0.047], [4.658, 6.414, 9.255], [9.718, 2.628, 0.344], [6.421, 9.603, 2.125], [2.877, 0.106, 6.986]], "In": [[2.875, 5.3, 3.936], [6.264, 9.589, 8.271], [1.377, 5.191, 1.001], [3.147, 2.512, 1.266]], "O": [[8.144, 2.161, 10.097], [8.439, 7.726, 6.36], [5.703, 7.943, 9.498], [2.073, 3.874, 2.587], [4.555, 0.213, 7.697], [5.699, 0.073, 10.198], [10.145, 10.602, 0.972], [7.149, 10.4, 6.044], [0.317, 7.022, 7.615], [7.062, 0.714, 1.942], [6.902, 8.868, 3.818], [3.124, 6.663, 8.262], [6.171, 2.883, 7.018], [0.666, 4.356, 7.797], [5.549, 3.011, 9.728], [8.932, 7.45, 9.533], [9.166, 1.901, 6.861], [1.118, 6.647, 5.027], [5.672, 8.286, 6.682], [6.134, 5.441, 5.379], [4.526, 9.368, 1.82], [4.449, 5.927, 0.43], [0.635, 2.783, 4.976], [2.322, 3.697, 10.373], [0.363, 9.386, 9.224], [9.269, 4.754, 4.987], [2.528, 1.105, 2.683], [5.052, 0.348, 4.099], [10.075, 4.443, 10.571], [2.41, 8.9, 7.103], [4.043, 8.549, 4.648], [10.404, 5.616, 2.417], [2.456, 6.616, 2.37], [9.444, 7.922, 3.813], [5.642, 5.466, 8.004], [1.541, 1.197, 7.594], [5.216, 2.89, 1.782], [9.441, 0.329, 4.01], [7.209, 5.493, 2.636], [7.192, 2.603, 4.265], [0.162, 1.905, 9.622], [2.879, 0.909, 10.441], [0.951, 6.582, 10.153], [2.995, 8.633, 10.371], [3.424, 5.711, 5.876], [8.254, 10.003, 8.838], [8.557, 4.915, 7.899], [9.389, 2.969, 2.115], [1.432, 9.118, 3.465], [3.462, 3.272, 7.591], [7.582, 8.439, 1.237], [4.03, 3.418, 4.612], [2.436, 0.408, 5.232], [7.325, 5.181, 0.009], [10.308, 9.704, 6.212]], "Sn": [[8.651, 9.37, 5.053], [3.271, 10.068, 3.583], [9.98, 5.782, 9.024], [1.731, 7.985, 8.909], [4.837, 4.288, 6.398], [1.757, 2.885, 8.627], [6.403, 1.788, 0.396]], "Zn": [[9.647, 3.764, 6.618], [9.739, 6.552, 5.429], [0.138, 10.309, 2.707], [6.995, 4.18, 8.869], [2.375, 2.267, 4.407], [7.383, 1.765, 6.031], [1.029, 0.228, 10.309], [1.693, 5.73, 6.827], [4.874, 2.014, 8.243], [8.759, 4.997, 1.459], [9.074, 1.131, 8.598], [3.857, 7.595, 6.443], [10.498, 3.931, 3.591], [5.838, 4.846, 1.248], [7.877, 7.267, 2.864], [0.647, 7.265, 3.114], [0.158, 1.087, 5.903], [7.438, 4.541, 4.338], [8.392, 1.632, 3.097], [1.205, 8.638, 5.509], [5.376, 2.23, 3.717], [7.212, 7.116, 10.364], [9.529, 8.687, 7.877], [9.136, 9.233, 10.58], [3.72, 7.515, 1.259], [6.865, 6.616, 6.737]]}}, "structure_relaxed_by_dft": {"cubic_cell_side_angstrom": 10.566, "positions_angstrom": {"Ga": [[5.658, 9.386, 5.138], [4.051, 10.016, 10.565], [4.63, 6.373, 9.239], [9.725, 2.419, 0.425], [6.418, 9.579, 2.109], [2.882, 0.08, 6.955]], "In": [[2.838, 5.314, 3.932], [6.269, 9.531, 8.238], [1.34, 5.14, 0.994], [3.114, 2.485, 1.278]], "O": [[8.105, 2.184, 10.073], [8.414, 7.714, 6.328], [5.631, 7.943, 9.516], [2.054, 3.843, 2.611], [4.562, 0.184, 7.677], [5.73, 0.058, 10.169], [10.117, 0.351, 0.963], [7.134, 10.354, 6.003], [0.293, 6.996, 7.597], [7.056, 0.73, 1.95], [6.896, 8.82, 3.789], [3.081, 6.608, 8.261], [6.152, 2.869, 7.044], [0.639, 4.355, 7.757], [5.485, 3.007, 9.722], [8.867, 7.408, 9.468], [9.125, 1.902, 6.813], [1.135, 6.61, 4.988], [5.669, 8.222, 6.679], [6.125, 5.419, 5.368], [4.518, 9.319, 1.8], [4.411, 5.88, 0.45], [0.641, 2.791, 4.998], [2.309, 3.665, 10.342], [0.307, 9.33, 9.311], [9.232, 4.757, 4.95], [2.359, 1.045, 2.643], [5.033, 0.317, 4.044], [10.038, 4.336, 10.526], [2.383, 8.85, 7.104], [4.012, 8.492, 4.645], [10.344, 5.619, 2.382], [2.437, 6.583, 2.348], [9.418, 7.881, 3.8], [5.621, 5.441, 7.987], [1.558, 1.174, 7.567], [5.171, 2.854, 1.804], [9.481, 0.349, 3.996], [7.167, 5.475, 2.599], [7.155, 2.599, 4.274], [0.156, 1.918, 9.498], [2.92, 0.906, 10.392], [0.906, 6.542, 10.131], [2.937, 8.604, 10.338], [3.42, 5.69, 5.864], [8.23, 9.997, 8.808], [8.484, 4.927, 7.816], [9.343, 2.983, 2.151], [1.413, 9.106, 3.386], [3.447, 3.259, 7.555], [7.636, 8.462, 1.21], [4.02, 3.402, 4.604], [2.449, 0.388, 5.192], [7.282, 5.157, 10.551], [10.293, 9.657, 6.198]], "Sn": [[8.655, 9.347, 5.004], [3.258, 10.0, 3.544], [9.904, 5.721, 9.009], [1.68, 7.935, 8.895], [4.829, 4.273, 6.382], [1.742, 2.894, 8.575], [6.378, 1.79, 0.405]], "Zn": [[9.614, 3.754, 6.561], [9.72, 6.537, 5.414], [0.357, 0.041, 2.681], [6.971, 4.114, 8.827], [2.38, 2.271, 4.438], [7.335, 1.75, 6.028], [1.075, 0.274, 10.178], [1.687, 5.716, 6.808], [4.828, 1.988, 8.244], [8.723, 4.914, 1.412], [9.025, 1.177, 8.556], [3.857, 7.55, 6.468], [10.465, 3.934, 3.585], [5.806, 4.809, 1.246], [7.878, 7.228, 2.829], [0.623, 7.283, 3.042], [0.153, 1.071, 5.889], [7.413, 4.533, 4.299], [8.365, 1.627, 3.131], [1.22, 8.602, 5.453], [5.355, 2.209, 3.725], [7.177, 7.102, 10.338], [9.466, 8.642, 7.856], [9.112, 9.301, 10.554], [3.702, 7.484, 1.255], [6.921, 6.523, 6.763]]}}, "run_times": ["r²SCAN response to a field in our DFT code, 4 runs (98 to 102 atoms): 25 to 34 s each on one H100."]}